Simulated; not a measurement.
{"formula": "Sr5Sn2As", "space_group": "I4/mcm", "property": "electric field gradients and quadrupole couplings", "method": {"name": "r²SCAN", "program": "dft", "known_error": "In our tests on 74 crystals, none a known magnet or with a U, 83 quadrupole couplings lay typically 10% from the measured ones, but small ones can be far off, and in four salts with nearly degenerate d orbitals Fe's Mössbauer splittings were mostly 1.6 to 3 times too large."}, "notes": ["The gradients are for atoms at rest. Vzz is the tensor's principal value of largest size. A coupling is the size of eQVzz/h, for the isotope's tabulated quadrupole moment Q (Stone, IAEA, INDC(NDS)-0833, 2021). A site's number counts its element's sites in the structure's order.", "Spin–orbit coupling is left out, which can move the gradients at and beside Sn. In our tests it moved some heavy elements' by next to nothing, and Bi's in Bi₂Se₃ by over half.", "The gradients are those of the magnetic state, whose order, uneven filling of the orbitals or slight distortion can give a site a gradient or an asymmetry that the structure's symmetry forbids. Where it makes a site's atoms differ, the largest is given. An NQR line leaves out the hyperfine field of that order, which would split it.", "The remaining notes are on the crystal's structure and ground state.", "r²SCAN can choose the wrong magnetic order, or give one to a crystal that really has none."], "structure": {"cell": {"a": 8.507, "c": 15.674}, "sites": [["Sr", "4c", 0, 0, 0], ["Sr", "16l", 0.1722, 0.6722, 0.1478], ["Sn", "8h", 0.3779, 0.8779, 0], ["As", "4a", 0, 0, 0.25]], "relaxed_in": "r²SCAN", "starting_structure": "a guess, made by putting other elements into a known structure and scaling its cell"}, "values": {"sites": {"Sr1": {"Vzz_1e21_V_per_m2": 11.2, "asymmetry": 0.0, "isotope": "87Sr", "quadrupole_coupling_size_MHz": 82.8, "highest_NQR_line_MHz": 13.8}, "Sr2": {"Vzz_1e21_V_per_m2": 2.15, "asymmetry": 0.02, "isotope": "87Sr", "quadrupole_coupling_size_MHz": 15.9, "highest_NQR_line_MHz": 2.65}, "Sn": {"Vzz_1e21_V_per_m2": 20.4, "asymmetry": 0.39}, "As": {"Vzz_1e21_V_per_m2": 1.14, "asymmetry": 0.0, "Vzz_axis": "along c (towards a neighbouring Sr)", "isotope": "75As", "quadrupole_coupling_size_MHz": 8.57, "highest_NQR_line_MHz": 4.28}}}, "ground_state": {"method": "r²SCAN", "program": "dft", "energy_above_hull_meV_per_atom": 78, "magnetic_order": "antiferromagnetic"}, "notes_on_the_results": {"notes": ["By Löwdin's projections, As's p orbital along the axis of Vzz holds 1.34 electrons, and the two across it 1.35 each on average. These counts move charge from anions to cations, so they compare only between sites with like neighbours, and to about 0.03 electron. In our tests an imbalance of under 0.2 electron followed the gradient poorly.", "The remaining notes are on the crystal's structure and ground state.", "Each spin is spread over several atoms or lies between them. The spin density's absolute value adds up to 0.90 μB per formula unit, and the moments within atomic spheres, without their signs, to 0.21. The state that counts as parallel spins has a net moment of 0.95 μB per formula unit."]}, "run_times": {"this_property": ["r²SCAN single point with electric field gradients (32 atoms, 100 k-points, spin-polarised): 2.0 min on 16 vCPUs (Intel Xeon).", "r²SCAN single point (32 atoms, 100 k-points, spin-polarised): 4.0 min on 16 vCPUs (Intel Xeon).", "Together these used 97 vCPU-minutes."]}}